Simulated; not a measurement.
{"formula": "CeNi4B", "space_group": "P6/mmm", "property": "magnetocrystalline anisotropy and orbital moments", "method": {"name": "r²SCAN with spin–orbit coupling, by second variation with a local stand-in for r²SCAN's exchange–correlation kernel in the spins' response", "program": "dft", "known_error": "Our tests hardly cover such a crystal, and so don't give its error."}, "notes": ["None of the figures below is given as a value, since its Ce has a 4f moment, which semilocal functionals spread into a band, so that in our tests on CeRh₃B₂ and CePd₂Al₃, of three such metals, PBE's easy direction was wrong.", "The finest k-mesh has 1,536 points, with 164 empty bands and a smearing of 0.1 eV.", "The remaining notes are on the crystal's structure and ground state.", "A real form can lie above another if it is made at high pressure or temperature. DFT can also misrank two forms, as r²SCAN puts rutile above anatase, and hcp Co above bcc.", "r²SCAN leaves the 4f electron of trivalent Ce at the Fermi level, which can make an insulator a metal. A partly filled 4f shell has several states in r²SCAN, and a calculation can end in one that is up to 0.1 eV per atom above the lowest."], "caution": "The crystal's structure or ground state is in some doubt; see the notes after the results.", "structure": {"cell": {"a": 4.957, "c": 6.965}, "sites": [["Ce", "1a", 0, 0, 0], ["Ce", "1b", 0, 0, 0.5], ["Ni", "2c", "1/3", "2/3", 0], ["Ni", "6i", 0.5, 0, 0.2913], ["B", "2d", "1/3", "2/3", 0.5]], "relaxed_in": "r²SCAN", "starting_structure": "a calculated one from the Materials Project"}, "values": {"anisotropy_constant_MJ_per_m3": null}, "ground_state": {"method": "r²SCAN", "program": "dft", "energy_above_hull_meV_per_atom": 8, "magnetic_order": "antiferromagnetic", "kind_of_order_is_decided_in_this_method": false}, "notes_on_the_results": {"notes": ["Spin–orbit coupling is added to the collinear state by second variation. In r²SCAN the spin moments within atomic spheres are Ce1 ±0.36, Ni1 ±0.10, Ni2 ±0.06 μB.", "The easy axis comes out as c. Spins at right angles to it, along a, cost 0.143 meV per magnetic atom more, so K = 0.154 MJ/m³, to within about 0.114 from the k-points and their smearing.", "Orbital moments within atomic spheres, in second variation, with the spins along c and then along a, and positive where parallel to the atom's spin: Ce1 −0.108 and −0.189; Ni1 0.012 and 0.013; Ni2 0.003 and 0.002 μB.", "In the calculated order, spins are parallel out to 4.96 Å, and opposed in all of the Ce1–Ce1 pairs at 6.97 Å and in all at 8.55 Å. An element's sites are numbered as they come in the structure. The real crystal's pattern can be another.", "The remaining notes are on the crystal's structure and ground state.", "The crystal lies 8 meV per atom above another structure of this formula, one built by analogy with a form of NdNi₄B, in space group Imma.", "The magnetic order is undecided, since the lowest states are too close to rank with confidence. DFT often gives a metal weak moments that the real one lacks, so this one's may not be real."]}, "run_times": {"this_property": ["r²SCAN single point with force-theorem magnetic anisotropy, 2 runs (24 atoms, 192 k-points, spin-polarised): 67 s and 10 min (1,536-point k-mesh for the non-self-consistent bands) on 16 vCPUs (AMD EPYC).", "pymatgen, Ewald sums of magnetic dipoles: 1 s on 4 vCPUs (AMD EPYC).", "Together these used 3.0 vCPU-hours."]}}